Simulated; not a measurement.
{"formula": "Bi25VO40", "space_group": "C2", "property": "point defect", "of": {"defect": "Bi vacancy", "site": ["Bi", "4c", 0.2495, 0.0525, 0.4277]}, "method": {"name": "HSE06 supercell at one k-point, with the atoms held where r²SCAN left them after a search in PBEsol, and corrected for its size", "program": "VASP 6.6.1, with our DFT code for the band gap and the permittivities, and pydefect 0.10.1 for the correction", "known_error": "This sort of defect wasn't checked systematically, but donors' levels deeper than 0.1 eV were 0.3 eV from measured ones on average, and anion vacancies' 0.5 eV."}, "notes": ["But for a few atoms, the crystal's cell is nearly 2 copies of a smaller one. The smaller cell's bands and phonon branches are folded into this one's zone, so a gap may be direct, or a state or mode lie at Γ, only by that folding.", "Only the nearest neighbours are listed, so longer bonds may be left out.", "In such a compound of Bi and V, HSE06's gap may be too wide as well as too narrow, and the levels' depths err with it.", "The remaining notes are on the crystal's structure and ground state.", "With spin–orbit coupling a gap in r²SCAN is usually too narrow, so it needn't be nearer the real one than the gap without."], "caution": "Some of these results are doubtful; see the notes after them.", "values": {"host_band_gap_eV": 2.96, "stable_charges": null, "transition_levels": [{"charges": "+3/+2", "above_valence_band_eV": null, "below_conduction_band_eV": null}, {"charges": "+2/-1", "above_valence_band_eV": null, "below_conduction_band_eV": null}, {"charges": "-1/-3", "above_valence_band_eV": null, "below_conduction_band_eV": null}]}, "structure": {"cell": {"a": 14.591, "b": 10.28, "c": 14.561, "beta": 89.95}, "sites": [["Bi", "2a", 0, 0, 0], ["Bi", "4c", 0.0702, 1.0059, 0.2472], ["Bi", "4c", 0.0761, 0.506, 0.7533], ["Bi", "4c", 0.0766, 0.2041, 0.5995], ["Bi", "4c", 0.0862, 0.6898, 0.0953], ["Bi", "4c", 0.0908, 0.3279, 0.0825], ["Bi", "4c", 0.1026, 0.8454, 0.5762], ["Bi", "4c", 0.1479, 0.3484, 0.328], ["Bi", "4c", 0.1532, 0.8384, 0.8327], ["Bi", "4c", 0.1623, 0.1923, 0.8477], ["Bi", "4c", 0.1738, 0.703, 0.3463], ["Bi", "4c", 0.245, 0.0219, 0.0662], ["Bi", "4c", 0.2495, 0.0525, 0.4277], ["V", "2b", 0, 0.5268, 0.5], ["O", "4c", -0.002, 0.1382, 0.8864], ["O", "4c", 0.0002, 0.3245, 0.3027], ["O", "4c", 0.001, 0.6234, 0.5961], ["O", "4c", 0.001, 0.8415, 0.1821], ["O", "4c", 0.0546, 0.0336, 0.6859], ["O", "4c", 0.0547, 0.5334, 0.1936], ["O", "4c", 0.0963, 0.4299, 0.4989], ["O", "4c", 0.1211, 0.3839, 0.8674], ["O", "4c", 0.1239, 0.8899, 0.3647], ["O", "4c", 0.14, 0.8945, 0.9939], ["O", "4c", 0.1309, 0.1616, 0.3823], ["O", "4c", 0.1298, 0.6479, 0.8704], ["O", "4c", 0.1797, 0.1985, 0.0001], ["O", "4c", 0.1763, 0.2747, 0.1901], ["O", "4c", 0.1805, 0.7729, 0.6834], ["O", "4c", 0.1823, 0.5129, 0.0557], ["O", "4c", 0.1863, 0.2675, 0.6797], ["O", "4c", 0.1896, 1.0154, 0.5556], ["O", "4c", 0.1919, 0.757, 0.1784], ["O", "4c", 0.2002, 0.724, 0.4969]], "relaxed_in": "r²SCAN", "starting_structure": "a calculated one from the Materials Project"}, "ground_state": {"method": "r²SCAN", "program": "our DFT code", "energy_above_hull_meV_per_atom": 3, "magnetic_order": "none"}, "notes_on_the_results": {"notes": ["Charges from +3 to −3 were calculated, in a supercell of 66 atoms whose images lie 8.9 Å apart. There, at one mean-value k-point, away from Γ, VASP relaxed 44 defect structures with PBEsol, and then, with r²SCAN, the best at each charge that the defect held. A relaxation stops, often at its first step in the second functional, once it is predicted to gain under 4 meV more in the first or 8 meV in the second, and that gain is counted. One that runs out of steps may have up to 50 meV left. The size correction (after Kumagai and Oba) uses a static permittivity taken as 36 to 44 by axis. In our DFT code's perturbation theory with r²SCAN a polar vibration is too near zero in frequency to fix the permittivity, and that vibration is taken as real and very soft. Of three sites it is on the one that is lowest at a charge of −3, by 0.20 and 0.30 eV in PBEsol. Its other charges were started only there, and on another site its levels may differ. Of the 13 sites that Bi has, only three were calculated.", "VASP then ran HSE06 on six of the defect's structures and on the perfect cell, with the atoms held. Those are the states that were stable in r²SCAN or might become so, and the hybrid hasn't tested any other charge. The valence-band top is the perfect cell's highest level, moved by r²SCAN's step from its k-point to the true top, and the gap of 3.0 eV is HSE06's by our DFT code. These values leave out spin–orbit coupling, which narrows the ground state's gap by 0.26 eV.", "The study in r²SCAN has these doubts. The closed shell at a charge of +1 came out unstable beside a stable open one, from whose structure it wasn't started. So a lower form or spin of it may have been missed, and its energy and levels aren't settled. Whether a charge more positive than −2 is stable isn't known, since that turns on an energy that this method can't give. The hybrid ran only on its structures, so a level beside a charge of +1 isn't settled here either.", "As the Fermi level rises through the gap, the defect's charge seems to go from +3 to +2, then −1, then −3. (+3/+2) isn't settled, and came out 0.50 eV above the valence-band top and 2.47 eV below the conduction-band bottom. (+2/−1) isn't settled, and came out 0.70 eV above the valence-band top and 2.26 eV below the conduction-band bottom. It takes more than one electron at once (negative U), and there the charge +1 lies 0.39 eV higher and 0 lies 0.68 eV higher. (−1/−3) isn't settled: at a charge of −2, the search for a trapped hole found only one that has at most a quarter of its orbital on any one atom, and whose depth this method can't give. Such a carrier can still be a small polaron that one atom shares with its neighbours. By r²SCAN or r²SCAN+rVV10, with the self-interaction taken out, most that we examined had over two thirds of their orbital on seven atoms. Whatever that state's energy, the charges −1 and −3 cross 1.10 eV above the valence-band top and 1.86 eV below the conduction-band bottom. The charge of −1 may not be stable at all, since the state at a charge of −2 may lie lower.", "Counting from the valence-band top, the study from r²SCAN's energies, in the same gap, has (+3/+2) at 0.38 eV; (+2/−1) at 0.59 eV; (−1/−3) unsettled at 1.02 eV. Not all of that study's levels are settled.", "At a charge of −3, its 3 nearest O (at first 2.09 to 2.20 Å away) move about 0.3 Å outwards. At a charge of −1, its 3 nearest O (at first 2.09 to 2.20 Å away) move about 0.2 Å outwards. At a charge of +2, with one unpaired electron and 94% of the atoms' spin on two O, one O atom nearby moves 1.6 Å, and then has 1 O at 1.35 Å. At a charge of +3, one O atom nearby moves 2.1 Å, into the empty site, and then has 2 O at 1.47 Å.", "At a charge of +2, HSE06 leaves a force of 1.4 eV/Å, net of any in the perfect cell, on an atom, so that state might gain up to some tenths of an eV by relaxing.", "At a charge of +1 at least one starting structure didn't settle, or rearranged the whole cell, and is left out. At a charge of −1 or above, the vacancy's holes can bond the anions around it in many ways. So further starting structures brought those anions together, or moved one towards the empty site. The most promising new structures, if any, were also relaxed in r²SCAN, and count where it finds them clearly lower. A still lower one isn't ruled out.", "The remaining notes are on the crystal's structure and ground state.", "The ground state's band edges weren't searched for again with spin–orbit coupling, so its gap with that may be too wide.", "Without spin–orbit coupling, a wide gap in r²SCAN of an oxide of Bi is typically within about 10% of the measured edge of absorption."]}, "run_times": {"this_property": ["Our DFT code, r²SCAN single point (66 atoms, 16 k-points): 20 s on 16 vCPUs (AMD EPYC).", "Our DFT code, r²SCAN single point (66 atoms, 48 k-points): 5 s on one H100 GPU.", "Our DFT code, HSE06 single point with band energies (66 atoms, 4 k-points, bands at 1 k-point): 5.6 min on 32 vCPUs (AMD EPYC).", "Our DFT code, r²SCAN single point with band energies (66 atoms, 18 k-points, bands at 4 k-points): 2.5 min on 4 vCPUs (Intel Xeon 6975P-C).", "Our DFT code, r²SCAN DFPT Γ-point phonons, permittivity and Born charges with their ground state (66 atoms, 18 k-points, further k-points of its own for the field's response): 41 min on 16 vCPUs (AMD EPYC).", "pydefect, finite-size charge corrections, 61 runs: 2 to 6 s each on 4 vCPUs, summing to 2.5 min.", "Its runs, timed or not, include those on the perfect crystal, and the semilocal search for the defect's structures."]}}